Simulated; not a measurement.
{"formula": "Li4Y3PaTe8", "space_group": "R-3m", "property": "band gap", "method": {"name": "HSE06, without phonons or spin–orbit coupling", "program": "dft", "known_error": "In our tests HSE06 left no gap in two magnets that are measured to have one of about 1 eV or more."}, "notes": ["The calculation keeps the crystal's symmetry, so it could miss a gap that needs orbitals or charges to order, or atoms to pair.", "The remaining notes are on the crystal's structure and ground state.", "Few compounds of Pa have been made, so a missing competing phase is likelier than usual.", "A partly filled 5f shell has several states in r²SCAN, and a calculation can end in one that is up to 0.1 eV per atom above the lowest, with another gap and another ranking of the magnetic orders. In our tests, r²SCAN's volumes for metals with moments on uranium, plutonium or americium ran from 6% too small to 15% too large.", "The ground state's moments on protactinium are the spins alone, without the orbital moments that spin–orbit coupling brings. The real moments on protactinium, and their order, may be quite different, and in many such metals they vanish.", "r²SCAN+rVV10 can give a metal moments that are too large, or that the real one lacks, and can choose the wrong order."], "caution": "The crystal's structure or ground state is in some doubt; see the notes after the results.", "structure": {"cell": {"a": 8.652, "c": 21.125}, "sites": [["Li", "3a", 0, 0, 0], ["Li", "9e", 0.5, 0, 0], ["Y", "9d", 0.5, 0, 0.5], ["Pa", "3b", 0, 0, 0.5], ["Te", "6c", 0, 0, 0.2519], ["Te", "18h", 0.1649, 0.8351, 0.0803]], "relaxed_in": "r²SCAN+rVV10", "starting_structure": "a calculated one from the Alexandria database"}, "values": {"band_gap_eV": 0.0}, "ground_state": {"method": "r²SCAN+rVV10", "program": "dft", "energy_above_hull_meV_per_atom": 22, "band_gap_eV": 0.0, "band_gap_with_spin_orbit_eV": 0.0, "magnetic_order": "antiferromagnetic", "kind_of_order_is_decided_in_this_method": false}, "notes_on_the_results": {"notes": ["The remaining notes are on the crystal's structure and ground state.", "The magnetic order is undecided, since the states that were compared may fill their orbitals differently.", "The ground state's Fermi level lies about 0.5 eV above a gap of about 1.2 eV, with 4 electrons between them for every 32 atoms. DFT can miss strong correlation in the 5f bands of protactinium, so the real states at the Fermi level may be quite different."]}, "run_times": {"this_property": ["HSE06 single point with band energies, 2 runs (32 atoms, 4 k-points, bands at 6 k-points, spin-polarised): 19 min each on 32 vCPUs (Intel Xeon).", "PBEsol+U single point, 3 runs (32 atoms, 4 k-points, spin-polarised): 18 s to 6.1 min each on 4 vCPUs (AMD EPYC), summing to 7.7 min.", "PBEsol+U single point (32 atoms, 4 k-points, spin-polarised): 89 s on 16 vCPUs (Intel Xeon).", "PBEsol+U search for the lowest filling of the orbitals (32 atoms, 4 k-points, spin-polarised, light settings): 3.6 min on 4 vCPUs (AMD EPYC).", "Together these used 22 vCPU-hours."]}}